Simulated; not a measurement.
{"formula": "YCoRu", "space_group": "Imma", "property": "electric field gradients and quadrupole couplings", "method": {"name": "r²SCAN", "program": "dft", "known_error": "In our tests on 74 crystals, none a known magnet or with a U, 83 quadrupole couplings lay typically 10% from the measured ones, but small ones can be far off, and in four salts with nearly degenerate d orbitals Fe's Mössbauer splittings were mostly 1.6 to 3 times too large."}, "notes": ["The gradients are for atoms at rest. Vzz is the tensor's principal value of largest size. A coupling is the size of eQVzz/h, for the isotope's tabulated quadrupole moment Q (Stone, IAEA, INDC(NDS)-0833, 2021).", "The gradients are those of the magnetic state, whose order, uneven filling of the orbitals or slight distortion can give a site a gradient or an asymmetry that the structure's symmetry forbids. Where it makes a site's atoms differ, the largest is given. An NQR line leaves out the hyperfine field of that order, which would split it.", "The remaining notes are on the crystal's structure and ground state.", "r²SCAN puts the magnetic metals Cr, Fe and Co too low in energy beside many of their compounds, so one that has been made can seem unstable, most of all where that element is among its competing phases.", "r²SCAN can give a metal moments that are too large, or that the real one lacks, and can choose the wrong order."], "caution": "Some of these results are doubtful; see the notes after them.", "values": {"sites": {"Y": {"Vzz_1e21_V_per_m2": -2.95, "asymmetry": 0.59}, "Co": {"Vzz_1e21_V_per_m2": 1.47, "asymmetry": 0.68, "Vzz_axis": "at 63° to its shortest bond (to Ru)", "isotope": "59Co", "quadrupole_coupling_size_MHz": 14.9, "highest_NQR_line_MHz": 3.04}, "Ru": {"Vzz_1e21_V_per_m2": -2.65, "asymmetry": 0.13, "isotope": "101Ru", "quadrupole_coupling_size_MHz": 29.4, "highest_NQR_line_MHz": 8.8}}}, "structure": {"cell": {"a": 5.237, "b": 5.36, "c": 7.167}, "sites": [["Y", "4e", 0, 0.25, 0.6209], ["Co", "4a", 0, 0, 0], ["Ru", "4c", 0.25, 0.25, 0.25]], "relaxed_in": "r²SCAN", "starting_structure": "a calculated one from the Alexandria database"}, "ground_state": {"method": "r²SCAN", "program": "dft", "energy_above_hull_meV_per_atom": 7, "magnetic_order": "antiferromagnetic"}, "notes_on_the_results": {"notes": ["By Löwdin's projections, Co's d orbitals hold 7.71 electrons, and dxy + dx²−y² − (dxz + dyz)/2 − dz² is −0.07, with z along the axis of Vzz. These counts move charge from anions to cations, so they compare only between sites with like neighbours, and to about 0.03 electron. A positive imbalance makes Vzz more positive, but uneven p orbitals, which aren't counted, often outweigh it.", "At Y and Ru, a coarser mesh of k-points may change the gradient by up to a quarter, or by 0.04 × 10²¹ V/m² where it is small."]}, "run_times": {"this_property": ["r²SCAN single point with electric field gradients, 2 runs (6 atoms, spin-polarised): 70 s (12×12×12 k-mesh) and 3.0 min (16×16×16 k-mesh) on 16 vCPUs (AMD EPYC).", "r²SCAN single point (6 atoms, 10×10×10 k-mesh, spin-polarised): 60 s on 16 vCPUs (AMD EPYC).", "Together these used 82 vCPU-minutes."]}}